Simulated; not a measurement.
{"formula": "NiAuIn4", "space_group": "P4/mmm", "property": "orbital make-up of the electronic states", "method": {"name": "r²SCAN, with Löwdin's projections of the states", "program": "our DFT code", "known_error": "In our tests on 61 crystals, our DFT code and VASP agreed within 0.05 eV on a centre and 1 point on a share nine times in ten, but another choice of orbitals often changes a share by 10 to 60% of itself, and typically moves a centre by 0.1 eV, or by 0.3 for an early metal's d and 0.7 for a metal's p."}, "notes": ["Our DFT code projects the states on free atoms' orbitals, made orthogonal by Löwdin's method, and our own script averages over energy, so counts and shares are approximate.", "A shell's centre is the mean energy of the middle 80% of its filled states, over all its element's atoms, and its marks are the means around their 10% and 90% points. Its count includes its share of the bonds, so a formally empty shell has one too.", "Energies are from the Fermi level, and states are counted down to −12 eV, or −17 for In 5s and In 5p. A shell may have gaps between its marks, so its centre is a mean and needn't be a level. Weight in a distant band can pull a mark far out, and the centre too.", "Densities of states are of both spins, and are converged to about 5%, except beside narrow peaks and in dips. Those at the Fermi level are averaged over about 0.1 eV, so beside a steep edge they take in its tail.", "The rest of the states lies in shells that aren't named, such as most elements' outer s, or in no orbital, as between the atoms. Most metals' empty p shells aren't projected on, so their neighbours' counts and shares take in part of that weight.", "These states are calculated without spin–orbit coupling, which would split Au 5d and In 5p."], "structure": {"cell": {"a": 4.45, "c": 6.503}, "sites": [["Ni", "1a", 0, 0, 0], ["Au", "1d", 0.5, 0.5, 0.5], ["In", "4i", 0, 0.5, 0.2305]], "relaxed_in": "r²SCAN", "starting_structure": "a calculated one from the Alexandria database"}, "values": {"filled_shells": {"Ni 3d": {"electrons_per_atom": 8.9, "centre_eV": -1.77, "lower_mark_eV": -2.7, "upper_mark_eV": -0.9}, "Au 5d": {"electrons_per_atom": 9.5, "centre_eV": -5.36, "lower_mark_eV": -6.3, "upper_mark_eV": -4.1}, "In 5s": {"electrons_per_atom": 1.1, "centre_eV": -5.76, "lower_mark_eV": -8.9, "upper_mark_eV": -1.8}, "In 5p": {"electrons_per_atom": 2.1, "centre_eV": -3.46, "lower_mark_eV": -7.7, "upper_mark_eV": -0.6}}, "states_at_the_fermi_level_per_eV_per_atom": 0.35, "mean_states_per_eV_per_atom_in_ranges_from_the_fermi_level": {"−1.5 to 0 eV": 0.57, "−0.3 to 0 eV": 0.38, "0 to 0.3 eV": 0.34, "0 to 1.5 eV": 0.32}, "shares_at_the_fermi_level_percent": {"In 5p": 60, "Ni 3d": 18, "In 5s": 11, "Au 5d": 3, "the rest": 8}, "states_at_the_fermi_level_per_eV_per_atom_of_its_element": {"Ni 3d": 0.38, "Au 5d": 0.063, "In 5s": 0.058, "In 5p": 0.32}}, "ground_state": {"method": "r²SCAN", "program": "our DFT code", "energy_above_hull_meV_per_atom": 2, "magnetic_order": "none"}, "notes_on_the_results": {"notes": ["Within 1.5 eV of the Fermi level the density of states, per eV and atom and averaged over about 0.1 eV, is highest (1.23) at the lower end of that range. Within 1.5 eV of the Fermi level it is lowest (0.28) at +1.00 eV."]}, "run_times": {"this_property": ["Our DFT code, r²SCAN single point with density of states (6 atoms, 384 k-points, 2,250-point k-mesh for the density of states): 31 s on 4 vCPUs (AMD EPYC)."]}}